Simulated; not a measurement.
{"formula": "Cr2Te2BrCl", "space_group": "Pmm2", "property": "magnetic ground state among collinear orders", "method": {"name": "r²SCAN+rVV10", "program": "dft", "known_error": "On oxides and halides that come out as metals without a U in our tests, it told rightly whether a magnet has a net moment or is an antiferromagnet in 25 of 44, and gave moments to 32 of 38 that have no magnetic order. Its competing phases and elements may have used any of our builds. Put on one zero, their energies agreed within 0.13 meV per atom in nine of ten, but about one magnetic run in fifty ended in another state."}, "notes": ["The moments are spins alone, and a site's is that within a sphere whose radius is about 0.4 of its atom's shortest bond.", "A label such as Cr1 counts that element's sites, in the structure's order.", "The values with spin–orbit coupling rest on a further run, with no atom moved and the spins started along c. All the others leave it out.", "The polarisation is averaged over about 0.1 eV.", "Moments that are too large can reverse the polarisation's sign, as they do in iron.", "In our tests, without rVV10, r²SCAN made most magnetic metals' net moments too large, a few by over half. A weak moment can be several times too large, and even a large one may not be real.", "Without a U, r²SCAN+rVV10 can turn an insulating oxide or halide with moments into a metal.", "r²SCAN's large moments on Cr made several metals' volumes over 5% too large in our tests."], "caution": "Some of these results are doubtful; see the notes after them.", "structure": {"cell": {"a": 3.685, "b": 5.474, "c": 7.568}, "sites": [["Cr", "1a", 0, 0, 0], ["Cr", "1d", 0.5, 0.5, 0.317], ["Te", "1b", 0, 0.5, 0.0554], ["Te", "1c", 0.5, 0, 0.2635], ["Br", "1b", 0, 0.5, 0.5447], ["Cl", "1c", 0.5, 0, 0.7955]], "relaxed_in": "r²SCAN+rVV10", "starting_structure": "a calculated one, made by putting other elements into a structure from the Materials Project or the Crystallography Open Database and relaxing it with the learned potential PET-OMat"}, "values": {"magnetic_order": "ferromagnetic", "kind_of_order_is_decided_in_this_method": false, "net_moment_μB_per_formula_unit": 6.16, "magnetisation_T": 0.47, "site_moments_μB": {"Cr1": 3.0, "Cr2": 3.04, "Te1": -0.2, "Te2": -0.2}, "spin_polarisation_at_fermi_level_percent": 67, "with_spin_orbit": {"sizes_of_spin_moments_μB": {"Cr": 3.03, "Te": 0.2}, "net_spin_moment_μB_per_formula_unit": 6.18}, "without_it_on_the_same_k_points": {"sizes_of_spin_moments_μB": {"Cr": 3.01, "Te": 0.2}, "net_spin_moment_μB_per_formula_unit": 6.15}, "list_of_orders": [{"order": "parallel spins", "energy_meV_per_magnetic_atom": 0}, {"order": "spins opposed in none of the Cr1–Cr1 pairs at 3.68 Å, none of the Cr1–Cr2 pairs at 4.08 Å, none of the Cr1–Cr1 pairs at 5.48 Å, none of the Cr2–Cr2 pairs at 5.48 Å and all of the Cr1–Cr2 pairs at 6.13 Å", "energy_meV_per_magnetic_atom": 1.2}, {"order": "spins opposed in half of the Cr1–Cr1 pairs at 3.68 Å, 1/4 of the Cr1–Cr2 pairs at 4.08 Å, none of the Cr1–Cr1 pairs at 5.48 Å, none of the Cr2–Cr2 pairs at 5.48 Å and 1/4 of the Cr1–Cr2 pairs at 6.13 Å", "energy_meV_per_magnetic_atom": 19.9}, {"order": "spins opposed in none of the Cr1–Cr1 pairs at 3.68 Å, half of the Cr1–Cr2 pairs at 4.08 Å, all of the Cr1–Cr1 pairs at 5.48 Å, all of the Cr2–Cr2 pairs at 5.48 Å and half of the Cr1–Cr2 pairs at 6.13 Å", "energy_meV_per_magnetic_atom": 46}]}, "ground_state": {"method": "r²SCAN+rVV10", "program": "dft", "energy_above_hull_meV_per_atom": 36}, "notes_on_the_results": {"notes": ["By their coarse meshes of k-points, the list's energies can be several meV off.", "The crystal's relaxation moved far from the starting structure.", "The magnetic order is undecided, since the lowest states are too close to rank with confidence. One of them has opposed spins and no net moment, and the values are for another. The pairs that Te bridges at over 140° are Cr–Te–Cr at 5.47 Å (163°).", "This is the lowest state found from 14 collinear starts. The list's distances and energies, per Cr, are from rougher runs with fewer k-points, on the structure relaxed from parallel spins. With the two compared states relaxed and with the full k-points, the best other state lies 1.2 meV per Cr higher. The list leaves out further states, from +22 up."]}}